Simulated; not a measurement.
{"formula": "CaTi4(PO4)6", "space_group": "R-3", "property": "Bader charges", "method": {"name": "r²SCAN, with Bader's analysis of the density", "program": "our DFT code", "known_error": "In our tests on over 100 crystals, our DFT code's and VASP's mean charges of an element differed by 0.01 e in the median, and by about 0.3 e at most, in perchlorates, where our DFT code's match a calculation with all the electrons."}, "notes": ["Sites are numbered by element in the order of the structure's list, and are given only where an element's atoms differ by 0.05 e or more.", "A Bader charge is not an oxidation state: in a salt it's usually smaller, and in an alloy it also counts how the atoms share the space.", "Our own script averages the atoms' charges, and gives any maximum of the density on a bond between two like atoms of a non-metal or metalloid to those atoms.", "The remaining notes are on the crystal's structure and ground state.", "In a wide-gap oxide of Ti, V, Nb, Ta, Mo or W, the gap in r²SCAN is typically 0 to 15% below the measured edge of absorption, by our tests."], "structure": {"cell": {"a": 8.403, "c": 22.039}, "sites": [["Ca", "3a", 0, 0, 0], ["Ti", "6c", 0, 0, 0.1479], ["Ti", "6c", 0, 0, 0.3583], ["P", "18f", 0.0055, 0.2873, 0.7477], ["O", "18f", 0.0015, 0.812, 0.1929], ["O", "18f", -0.0088, 0.8171, 0.9135], ["O", "18f", 0.0665, 0.2134, 0.6949], ["O", "18f", 0.0671, 0.2164, 0.4047]], "relaxed_in": "r²SCAN", "starting_structure": "a calculated one from the Materials Project"}, "values": {"mean_charges_e": {"Ca": 1.7, "Ti": 2.47, "P": 3.91, "O": -1.46}, "charges_of_unlike_sites_e": {"O1": -1.42, "O2": -1.5, "O3": -1.48, "O4": -1.43}, "mean_basin_volumes_Å3": {"Ca": 13.3, "Ti": 6.8, "P": 2.7, "O": 15.7}}, "ground_state": {"method": "r²SCAN", "program": "our DFT code", "energy_above_hull_meV_per_atom": 0, "magnetic_order": "none"}, "notes_on_the_results": {"notes": ["The basins leave out 3% of the cell, where the density is under 0.001 electrons per bohr³."]}, "run_times": {"this_property": ["Our DFT code, r²SCAN single point with Bader charges (35 atoms, 98 k-points): 17 s on 16 vCPUs (AMD EPYC)."]}}